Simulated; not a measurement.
{"formula": "RbSrGaF6", "space_group": "P312", "property": "spin–orbit splittings at the band edges", "method": {"name": "r²SCAN with spin–orbit coupling", "program": "dft", "known_error": "In our tests on 11 semiconductors with no atom heavier than tellurium, r²SCAN's split-off energies were typically 5% under the measured ones (in Carrier and Wei, arXiv:cond-mat/0403409), while its gaps are usually too narrow, and its spin splittings have had only one test against measurement (Sakano et al., arXiv:1205.3005)."}, "notes": ["The bands, and so the gap, were made self-consistent with spin–orbit coupling, with no atom moved.", "The remaining notes are on the crystal's structure and ground state.", "The gap of a halide in r²SCAN is typically 25 to 35% too narrow, by our tests."], "structure": {"cell": {"a": 5.904, "c": 5.675}, "sites": [["Rb", "1a", 0, 0, 0], ["Sr", "1d", "1/3", "2/3", 0.5], ["Ga", "1f", "2/3", "1/3", 0.5], ["F", "6l", 0.406, 0.0624, 0.6901]], "relaxed_in": "r²SCAN", "starting_structure": "a calculated one from the Alexandria database"}, "values": {"r²SCAN_gap_without_the_coupling_eV": 6.75, "r²SCAN_gap_with_the_coupling_eV": 6.75, "valence_top_at": "Γ", "conduction_bottom_at": "Γ", "valence_spin_splitting_meV": 0, "valence_spin_splitting_coefficient_α_eV_Å": "under 0.05", "conduction_spin_splitting_meV": 0, "conduction_spin_splitting_coefficient_α_eV_Å": "under 0.05"}, "ground_state": {"method": "r²SCAN", "program": "dft", "energy_above_hull_meV_per_atom": 72, "magnetic_order": "none"}, "notes_on_the_results": {"notes": ["Without the coupling, neither edge is a threefold level that lies clear of the other bands, so no split-off energy is given.", "Spins at the valence edge: the band's two branches lie within 1 meV of each other. Near Γ they have no splitting that is linear in k, or one with a coefficient under 0.05 eV Å. The fit gives about 0.021, which is too small to be resolved here.", "Spins at the conduction edge: the band's two branches lie within 1 meV of each other. Near Γ they have no splitting that is linear in k, or one with a coefficient under 0.05 eV Å."]}, "run_times": {"this_property": ["r²SCAN+SOC single point with band energies (9 atoms, 4×4×4 k-mesh, with a search for the band edges over many further k-points): 22 s on 16 vCPUs (Intel Xeon)."]}}